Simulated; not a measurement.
{"formula": "ThSi", "space_group": "Pnma", "property": "the formation energy and the cohesive energy", "method": {"name": "the RPA on formation and cohesion, starting from the crystal as relaxed in r²SCAN", "program": "VASP 6.6.1", "as_run": ["VASP calculated the energy by the RPA, with exact exchange, on r²SCAN's orbitals, for the structure that r²SCAN relaxed, and moved no atom."], "by_quantity": ["formation energy: RPA"], "in_general": "Exact exchange plus correlation in the random-phase approximation (RPA), on r²SCAN's orbitals, for the relaxed crystal, its elements and most free atoms, without vibrations. It takes metals and magnets. In our tests it missed 41 measured formation enthalpies by 0.05 eV per atom on average, and r²SCAN by 0.07. Twelve light insulators' cohesive energies were 0.1 to 0.4 eV per atom below the measurements in Goldzak et al. (2022). VASP gives the exchange and correlation energies. In a second check, our DFT code repeats them for the crystal and most elements, but no free atom. Our own scripts combine and extrapolate runs with several cutoffs, k-meshes, boxes and frozen cores.", "caveats": ["The error is judged from the changes with the k-mesh and from tests against a second program. It leaves out the RPA's own error.", "The RPA's orbitals, r²SCAN's and not PBEsol's, were chosen here partly because they matched measured energies and volumes slightly better, in tests that may have included this crystal."]}, "notes": ["VASP calculated the energy by the RPA, with exact exchange, on r²SCAN's orbitals, for the structure that r²SCAN relaxed, and moved no atom.", "The exact exchange has a correction for the frozen outer core of Si, from separate runs with and without those shells in the valence.", "The error is judged from the changes with the k-mesh and from tests against a second program. It leaves out the RPA's own error. The calculations went as far as 54 k-points for ThSi, with reduced cutoffs on the finest mesh."], "caution": "Some of these results are doubtful; see the notes after them.", "values": {"formation_energy_by_the_RPA_in_eV_per_atom": -0.73, "cohesive_energy_by_the_RPA_in_eV_per_atom": null}, "structure": {"cell": {"a": 7.99, "b": 4.127, "c": 5.917}, "sites": [["Th", "4c", 0.18, 0.25, 0.1236], ["Si", "4c", 0.0379, 0.25, 0.6262]], "relaxed_in": "r²SCAN", "starting_structure": "a measured one from the Crystallography Open Database"}, "notes_on_the_results": {"notes": ["Formation energy by the RPA: −0.73 ± 0.31 eV per atom, from fcc Th (space group Fm-3m) and Si (space group Fd-3m), whose energies were found beforehand. VASP has no atomic dataset made for an actinide's empty states, spin–orbit coupling is left out, and the error has a rough allowance for both. In our tests VASP's RPA missed the measured formation enthalpies of seven relaxed compounds of Th, U, Np and Pu by 0.20 eV per atom on average, mostly by binding them too weakly, and r²SCAN by 0.07. Solid Th and Si are as r²SCAN+rVV10 relaxed them.", "r²SCAN itself gives a formation energy of −0.718 eV per atom.", "There is no cohesive energy by the RPA, since this set-up has no energy for a free atom of Th. r²SCAN itself gives a cohesive energy of 6.02 eV per atom."], "on_the_method": {"caveats": ["VASP has no atomic dataset made for an actinide's empty states, spin–orbit coupling is left out, and the error has a rough allowance for both. In our tests VASP's RPA missed the measured formation enthalpies of seven relaxed compounds of Th, U, Np and Pu by 0.20 eV per atom on average, mostly by binding them too weakly, and r²SCAN by 0.07."], "uncertainty_of_the_calculation": {"formation energy": "0.31 eV per atom"}}}, "run_times": {"this_calculation": ["Choice of k-meshes: 1 s on 4 vCPUs (Intel Xeon).", "VASP, r²SCAN ground state (8 atoms, 1,296 k-points): 9.6 min on 16 vCPUs (Intel Xeon).", "VASP, RPA@r²SCAN total energy with its ground state (8 atoms, 8 k-points, 460 eV cutoff, all bands, 307 eV response cutoff): 74 min on 32 vCPUs (Intel Xeon).", "VASP, EXX@r²SCAN energy with its ground state, 2 runs (8 atoms, 12 k-points): 63 to 80 s each on 16 vCPUs (AMD EPYC).", "VASP, RPA@r²SCAN total energy at reduced cutoffs with its ground state (8 atoms, 8 k-points, 380 eV cutoff, bands to 166 eV, 113 eV response cutoff): 3.5 min on 16 vCPUs (AMD EPYC).", "VASP, RPA@r²SCAN total energy at reduced cutoffs with its ground state, 2 runs (8 atoms, 380 eV cutoff, bands to 166 eV, 113 eV response cutoff): 6.7 min (24 k-points) and 29 min (54 k-points) on 32 vCPUs (AMD EPYC).", "Together these used 62 vCPU-hours."]}}